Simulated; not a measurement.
{"material": "amorphous Co₅₆B₃₁W₁₃", "nominal_atomic_percent": {"B": 31.0, "Co": 56.0, "W": 13.0}, "how_its_cells_were_made": "The learned potential PET-OMat-S 1.0 cooled 4 melts of about 100 atoms (starting temperature 3400 to 4200 K) at 93 to 110 K/ps, with its pressure corrected to DFT's, to 45% of their starting temperature, and then to 300 K in a few ps. VASP, in r²SCAN at one k-point, with collinear spin from a ferromagnetic start, then relaxed each glass's atoms and volume at 0 K. So fast a quench leaves more disorder than a real glass has, and the composition may really crystallise or unmix.", "cell": "Number 1 of 4. One cell's values scatter about the glass's.", "atoms_in_the_cell": {"B": 31, "Co": 55, "W": 13}, "structure": {"method": "A learned potential's quench, relaxed in r²SCAN by VASP.", "cubic_cell_side_angstrom": 9.869, "positions_angstrom": {"B": [[2.27, 1.4, 6.6], [9.39, 6.55, 3.4], [9.04, 1.0, 2.42], [7.35, 3.1, 0.14], [9.17, 5.84, 9.07], [2.69, 1.48, 3.43], [3.6, 8.57, 3.95], [6.07, 7.03, 6.18], [2.15, 4.41, 2.14], [4.27, 6.76, 2.62], [1.65, 0.61, 9.32], [7.06, 5.28, 2.7], [5.45, 2.55, 2.79], [8.07, 9.17, 5.05], [4.0, 9.37, 7.13], [5.11, 5.2, 9.71], [4.18, 1.31, 6.49], [4.08, 3.43, 0.22], [5.99, 6.82, 9.35], [9.71, 7.54, 0.03], [6.15, 0.17, 1.71], [6.65, 4.41, 7.49], [0.98, 7.53, 3.9], [6.95, 3.55, 2.98], [8.96, 2.9, 2.73], [4.46, 9.63, 1.28], [7.09, 8.2, 2.01], [7.12, 9.32, 8.24], [8.83, 1.84, 7.58], [0.2, 3.36, 4.15], [5.9, 1.67, 6.19]], "Co": [[1.8, 8.19, 9.55], [7.4, 3.04, 6.42], [1.4, 1.83, 4.9], [5.28, 5.74, 7.76], [7.39, 1.33, 9.11], [8.6, 3.63, 8.48], [3.08, 8.22, 1.78], [2.03, 9.51, 7.54], [1.94, 3.33, 0.31], [2.12, 7.74, 5.49], [3.19, 7.28, 7.57], [7.68, 8.13, 6.68], [9.17, 8.89, 3.25], [3.1, 0.12, 5.31], [0.83, 7.34, 1.98], [8.89, 1.56, 4.34], [7.11, 0.06, 3.44], [2.76, 0.91, 1.21], [4.06, 2.41, 4.71], [0.86, 4.65, 7.99], [4.54, 0.76, 3.08], [3.99, 7.02, 9.71], [3.8, 9.41, 9.25], [5.29, 8.42, 2.78], [6.56, 2.16, 4.4], [3.3, 4.69, 8.53], [8.44, 6.71, 1.56], [5.14, 1.57, 0.61], [5.84, 3.92, 1.3], [7.19, 5.25, 9.39], [6.15, 5.12, 5.53], [5.94, 6.42, 1.53], [8.31, 4.26, 1.43], [8.26, 4.43, 4.21], [2.32, 3.83, 4.02], [0.88, 2.09, 8.07], [8.08, 9.59, 1.01], [7.66, 0.65, 6.54], [2.53, 6.19, 3.35], [3.58, 2.9, 2.17], [1.04, 2.26, 2.51], [1.75, 9.46, 3.49], [0.36, 4.84, 2.63], [7.29, 1.94, 1.82], [7.9, 7.55, 9.03], [4.83, 3.41, 6.67], [3.71, 5.18, 1.27], [5.69, 3.33, 8.82], [4.59, 7.05, 4.72], [2.27, 3.41, 6.51], [5.48, 8.13, 7.8], [9.69, 3.24, 6.17], [5.51, 0.74, 7.91], [5.96, 8.7, 0.23], [9.39, 7.48, 5.2]], "W": [[3.36, 1.96, 8.52], [0.76, 5.39, 5.22], [9.55, 2.03, 0.38], [1.42, 5.79, 0.25], [7.14, 7.11, 4.09], [3.4, 5.41, 5.93], [0.65, 9.6, 1.28], [8.31, 5.69, 6.8], [5.6, 9.34, 5.39], [4.84, 4.76, 3.56], [0.28, 9.73, 5.88], [0.5, 7.23, 7.58], [9.45, 9.6, 8.53]]}}, "density": {"method": "The volume that VASP's r²SCAN gave after the learned potential's quench.", "known_error": "Against 31 measured amorphous metals it was 3% high on average, and its root-mean-square error in a change was 9%.", "g_per_cm3": 10.3}}